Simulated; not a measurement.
{"formula": "SrRuTaO6", "space_group": "P312", "property": "surface energy and band edges", "of": {"face": "(1 1 -2 2)", "termination": "O, with SrRuTaO4 at 0.30 Å beneath it as cut"}, "method": {"name": "r²SCAN on a slab, with HSE06 for the band edges that are marked so", "program": "dft", "known_error": "Magnets with a gap are untested, and on ten faces of other crystals ionisation energies were on average 0.8 eV too low in r²SCAN and 0.4 eV off in HSE06, and up to 1.7 and 1.1 too low."}, "notes": ["The slab was started in the crystal's magnetic order, and no other was tried at the face.", "The band edges are the crystal's own, and leave out the face's states in the gap.", "The moments are sizes, for each element's outermost atoms, however deep those lie. Each is within a sphere whose radius is about 0.4 of its atom's shortest bond, so a change in that bond at the face changes the value by that alone.", "The cut breaks 5.9 Sr–O (2.54 Å), 2.9 Ru–O (1.96 Å) and 2.9 Ta–O (1.99 Å) bonds per nm², for the two new faces together.", "The slab's atoms weren't shaken in DFT, so any distortion that orders the orbitals at the face may have been missed. In our tests with a U on six faces whose ions have a choice of orbitals, shaking lowered two surface energies, by 12 and 23%.", "The slab is bare and stoichiometric. A learned potential (PET-OMat) chose its cut and starting positions, from which r²SCAN relaxed it, with its middle held. A reconstruction may have been missed.", "The values leave out spin–orbit coupling.", "The remaining notes are on the crystal's structure and ground state.", "The magnetic orders were compared without spin–orbit coupling, which is strong on Ru, and can change which is lowest.", "r²SCAN can choose the wrong magnetic order, or give one to a crystal that really has none."], "caution": "The crystal's structure or ground state is in some doubt; see the notes after the results.", "values": {"surface_energy_J_per_m2": 0.85, "ionisation_energy_eV": 6.41, "electron_affinity_eV": 4.86, "ionisation_energy_hse06_eV": 7.43, "electron_affinity_hse06_eV": 4.56, "gap_at_face_eV": 0.46, "filled_surface_states_above_valence_top_eV": 1.09, "tensile_surface_stress_averaged_over_directions_N_per_m": 1.1, "outer_atoms_move_out_from_slab_middle_A": {"O": 0.33}, "moment_within_spheres_of_topmost_atoms_μB": {"Ru": 0.38}, "their_moment_within_spheres_in_the_crystal_μB": {"Ru": 1.61}}, "structure": {"cell": {"a": 5.239, "c": 5.355}, "sites": [["Sr", "1a", 0, 0, 0], ["Ru", "1d", "1/3", "2/3", 0.5], ["Ta", "1f", "2/3", "1/3", 0.5], ["O", "6l", 0.0046, 0.3794, 0.297]], "relaxed_in": "r²SCAN", "starting_structure": "a calculated one from the Alexandria database", "slab": {"atoms": 162, "thickness_A": 16.9, "surface_cell": {"a": 9.07, "b": 14.98, "gamma": 90.0}}}, "ground_state": {"method": "r²SCAN", "program": "dft", "energy_above_hull_meV_per_atom": 51, "magnetic_order": "antiferromagnetic"}, "notes_on_the_results": {"notes": ["The remaining notes are on the crystal's structure and ground state.", "A non-collinear magnetic order, of which none was calculated, is likely to be lower.", "Without a U, the gap in r²SCAN of a compound with moments on an open d shell can be several times too narrow."]}, "run_times": {"this_property": ["The learned potential PET-OMat, first guess at the structure, which DFT may not use (18 atoms): 8 s on 4 vCPUs (AMD EPYC).", "The learned potential PET-OMat, screening and relaxations of candidate slabs, 4 runs: from 3.1 min (at most 96 atoms, 1 face) to 4.9 min (at most 200 atoms, 3 faces) on 16 vCPUs (AMD EPYC), summing to 16 min.", "r²SCAN relaxation in a fixed cell, 6 runs (spin-polarised, cell with vacuum): from 96 s (54 atoms, 8 k-points, 5 steps) to 11 min (162 atoms, 6 k-points, 8 steps) on 16 vCPUs (Intel Xeon), summing to 29 min.", "r²SCAN single point, 13 runs (spin-polarised): from 19 s (18 atoms, 60 k-points) to 8.7 min (162 atoms, 8 k-points, cell with vacuum) on 16 vCPUs (Intel Xeon), summing to 25 min.", "r²SCAN single point (18 atoms, 48 k-points, spin-polarised): 39 s on 4 vCPUs (Intel Xeon).", "r²SCAN single point with band energies, 3 runs (spin-polarised, cell with vacuum): from 2.4 min (54 atoms, 12 k-points, bands at 18 k-points) to 21 min (162 atoms, 8 k-points, bands at 12 k-points) on 16 vCPUs (Intel Xeon), summing to 28 min.", "r²SCAN single point with band energies (18 atoms, 36 k-points, bands at 1 k-point, spin-polarised): 31 s on 4 vCPUs (Intel Xeon).", "HSE06 single point with band energies (18 atoms, 36 k-points, bands at 3 k-points, spin-polarised): 2.0 min on 16 vCPUs (Intel Xeon).", "HSE06 single point, 3 runs (spin-polarised, cell with vacuum): from 3.8 min (36 atoms, 6 k-points) to 20 min (108 atoms, 4 k-points) on 16 vCPUs (Intel Xeon), summing to 30 min.", "Together these used 35 vCPU-hours.", "These runs were for 3 cuts of its faces together."]}}